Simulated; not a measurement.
{"material": "rock-salt MgO, as a (001) film at 0% biaxial strain", "wanted": "its permittivity, soft modes and gap, as a capacitor's dielectric", "series": ["rock-salt MgO, as a (001) film under biaxial strain: the strain changes", "rock-salt MgO, as a (hkl) film at 0% biaxial strain: the film's plane changes"], "method": "Plane-wave PAW DFT in VASP 6.6.1 (a patched build, r10), at 0 K and without spin, in a neutral periodic cell, Mg₈O₈. It has a cutoff of 600 eV, mostly the GW potentials, a correction for Pulay stress, and 32 k-points, moved a quarter of a step off Γ. The learned potential PET-MAD searched for distortions from 33 shaken starts, and PBEsol relaxed its lowest minimum. Each functional relaxed the atoms and the lattice itself, and went on downhill wherever a vibration at Γ was unstable, alone or with a strain, whose stiffness was taken from the learned potential. So only distortions with this cell's period were tried. The film is a bulk cell with no surfaces, which can stretch and shear out of its plane. Its strain is counted from the stress-free cell's lattice in the same functional, made cubic at its own volume, and is positive in tension. Force constants are by central differences: along all 45 directions in PBEsol, and along the soft and polar ones (3 in r²SCAN+rVV10 and 3 in the LDA) in the others, with PBEsol's between the rest. Optical permittivities and Born charges are by perturbation theory, which VASP doesn't have for meta-GGAs. So each permittivity that is labelled r²SCAN+rVV10 has that functional's structure and forces, but PBEsol's optical part and Born charges on that structure. For fields of 1 MV/cm, the atoms are relaxed at fixed strain under the field's forces on their zero-field Born charges, with the symmetry that the field leaves. Gaps are on a finer mesh through Γ. A hybrid's is for the r²SCAN+rVV10 structure, as PBEsol's gap there plus the hybrid's change from it on a coarse mesh. The dielectric-dependent hybrid is PBE0 with its share of exact exchange set to 1 over PBEsol's mean optical permittivity there. G₀W₀'s gap is likewise PBEsol's plus its change, from PBEsol's orbitals in the primitive cell, with full-frequency screening and the basis extrapolated from cutoffs of 250 and 400 eV.", "definitions": "Permittivities are relative and at fixed strain, for one domain with classical ions at 0 K, and have no part from moving walls, hopping defects or carriers. a, b and c are the conventional axes of the ideal rock-salt structure, as this cell deforms them. Where it shears them, values along a, b and c are along the three perpendicular directions that lie nearest to them. A mean is a third of the trace. A numerical range is for every force constant being 0.1 eV/Å² stiffer or softer, and a permittivity is given as over a value where a direction that carries a dipole is too flat to resolve. The permittivity between two fields is the change in electric displacement over the change in field, each applied to the relaxed cell. An axis's soft mode is the lowest transverse vibration that gives at least a tenth of the ions' permittivity along it, or else the one that gives most. Where several give about a tenth, a slight change in the forces can change which that is. Even with no strain, a film's plane can split equal vibrations, and so their share. Vibrations within 5 per cm of each other count as one. A negative frequency is an imaginary one. A polar distortion is one that allows a polarisation which the ions on their ideal sites wouldn't, and may be only a dopant's off-centring. Shifts are from the nearest ideal sites, less the anions' mean shift. Their polarisation has no part from the electrons, and includes that of the atoms that move around a dopant or vacancy, which isn't ferroelectricity. Space groups hold within 0.012 Å, and coordinations are Hoppe's effective ones. A cell's framework is the bonds of the cations on Mg's sites, up to 1.3 times each one's mean length. The cell counts as its phase while it keeps most of the ideal framework's bonds, gains few others, and keeps roughly its shape, so it may be tilted, distorted, or rebuilt around a dopant.", "known_errors": ["Against measurements, where the first method is judged by marks that were set beforehand. In these checks alone, a cell with any polar distortion counts as having a 1/ε of 0, since none of the measured crystals is ferroelectric.", "1/ε of rock-salt oxides at room temperature, in r²SCAN+rVV10, PBEsol and the LDA: 4 values are off by a mean 20%, 32% and 29%, or with signs −18%, −32% and −27% (mark 20%). That passes.", "1/ε between undoped oxides or their axes, in r²SCAN+rVV10, PBEsol and the LDA: 20 changes are off by 23%, 24% and 26% of their mean size (mark 50%); the sign is right in 20, 20 and 20 of 20 (mark 80%). That passes. Scored again afterwards, with each polar cell's own permittivity: 20 changes are off by 24%, 26% and 26% of their mean size; the sign is right in 20, 19 and 20 of 20.", "Anatase's soft mode under strain, with no measurement on strained rutile, in r²SCAN+rVV10, PBEsol and the LDA: 3 changes are off by 113%, 121% and 62% of their mean size (mark 50%); the sign is right in 3, 3 and 3 of 3 (mark 100%). That misses.", "The permittivity in a field has no check against measurements for such oxides.", "Undoped oxides' soft modes at room temperature, in r²SCAN+rVV10, PBEsol and the LDA: 11 values are off by a mean 17%, 27% and 15%, or with signs −14%, −27% and −9% (mark 15%). That misses.", "Lattice constants from rutile to RuO₂, IrO₂ and SnO₂, in r²SCAN+rVV10, PBEsol and the LDA: 6 changes are off by 10%, 17% and 16% of their mean size (mark 20%); the sign is right in 6, 6 and 6 of 6 (mark 100%). That passes.", "Undoped oxides' lattice constants at room temperature, in r²SCAN+rVV10, PBEsol and the LDA: 12 values are off by a mean 0.2%, 0.3% and 1.2%, or with signs −0.2%, −0.3% and −1.2% (mark 0.5%). That passes.", "Undoped oxides' optical permittivity, which for the first method is PBEsol's on its structure, in r²SCAN+rVV10, PBEsol and the LDA: 7 values are off by a mean 15%, 16% and 15%, or with signs 15%, 16% and 15% (mark 10%). That misses.", "Undoped oxides' gaps, mostly optical ones, in HSE06, the dielectric-dependent hybrid, r²SCAN+rVV10, PBEsol and the LDA: 18 values are off by a mean 8%, 6%, 29%, 42% and 40%, or with signs −2.6%, 3.0%, −29%, −42% and −40% (mark 10%); 11 changes are off by 38%, 20%, 38%, 48% and 43% of their mean size (mark 50%); the sign is right in 10, 11, 10, 9 and 10 of 11 (mark 80%). That passes.", "Measured films of about Mg₁₃Be₃O₁₆ have a permittivity of 18 (Lee and others), nearly twice MgO's, which this method misses: r²SCAN+rVV10 gives about 9.6, against MgO's 9.5.", "A finer k-mesh moved a soft mode's force constant by up to 0.1 eV/Å² in rutile, anatase and SrTiO₃, which is about 3% of a permittivity of 100, and 30% of one of 1,000. Equivalent axes can differ by as much. Four cases were repeated whole on finer meshes, which moved their gaps by under 1%.", "In the first 63 repeats in Quantum ESPRESSO, with other potentials, PBEsol's 1/ε differed by a median 3%. Soft crystals differed more: KTaO₃'s permittivity was about 330 here and 2,500 there, and BaO's 109 and 75.", "The learned potential slightly favours polar forms. Of the first 135 cells that were searched again from another seed, two ended lower, by 1 and 4 meV per formula unit. "], "static_permittivity_normal_to_the_film": {"r²SCAN+rVV10": 9.44, "PBEsol": 10.1, "LDA": 9.41}, "static_permittivity_along_a_b_c": {"r²SCAN+rVV10": [9.46, 9.46, 9.44], "PBEsol": [10.1, 10.1, 10.1], "LDA": [9.41, 9.41, 9.41]}, "mean_static_permittivity": {"r²SCAN+rVV10": 9.46, "PBEsol": 10.1, "LDA": 9.41}, "optical_permittivity_along_a_b_c": {"PBEsol on the r²SCAN+rVV10 structure": [3.15, 3.15, 3.15], "PBEsol": [3.17, 3.17, 3.17], "LDA": [3.11, 3.11, 3.11]}, "normal to the film": {"static_permittivity's_numerical_range": {"r²SCAN+rVV10": [9.39, 9.5], "PBEsol": [10.0, 10.2], "LDA": [9.36, 9.46]}, "permittivity_between_fields_of_±1_MV_per_cm": {"r²SCAN+rVV10": 9.41, "PBEsol": 10.1, "LDA": 9.43}, "polarisation_gained_in_each_field_uC_per_cm2": {"r²SCAN+rVV10": [0.74, 0.74], "PBEsol": [0.81, 0.81], "LDA": [0.75, 0.75]}, "energy_stored_in_each_field_J_per_cm3": {"r²SCAN+rVV10": [0.37, 0.37], "PBEsol": [0.4, 0.4], "LDA": [0.37, 0.37]}}, "soft_mode_along_a_b_c_per_cm": {"r²SCAN+rVV10": [412, 412, 412], "PBEsol": [391, 391, 391], "LDA": [414, 414, 414]}, "its_share_of_the_ions'_permittivity": {"r²SCAN+rVV10": [1.0, 1.0, 1.0], "PBEsol": [1.0, 1.0, 1.0], "LDA": [1.0, 1.0, 1.0]}, "the_cell's_lowest_and_highest_optical_vibration_per_cm": {"PBEsol": [273, 560]}, "gap_eV": {"r²SCAN+rVV10": 5.75, "PBEsol": 4.65, "LDA": 5.05, "HSE06": 6.66, "dielectric-dependent hybrid": 8.11, "G₀W₀": 7.8}, "dielectric-dependent_hybrid's_share_of_exact_exchange": 0.317, "space_group": {"r²SCAN+rVV10": "Fm-3m", "PBEsol": "Fm-3m", "LDA": "Fm-3m"}, "a_b_c_A": {"r²SCAN+rVV10": [4.187, 4.187, 4.187], "PBEsol": [4.211, 4.211, 4.211], "LDA": [4.162, 4.162, 4.162]}, "angles_deg": {"r²SCAN+rVV10": [90.0, 90.0, 90.0], "PBEsol": [90.0, 90.0, 90.0], "LDA": [90.0, 90.0, 90.0]}, "volume_per_formula_unit_A3": {"r²SCAN+rVV10": 18.35, "PBEsol": 18.66, "LDA": 18.02}, "mean_polar_shift_of_Mg_along_a_b_c_A": {"r²SCAN+rVV10": [0.0, 0.0, 0.0], "PBEsol": [0.0, 0.0, 0.0], "LDA": [0.0, 0.0, 0.0]}, "as_a_film": {"normal_along_a_b_c": [0.0, 0.0, 1.0], "mean_stress_in_the_plane_GPa": {"r²SCAN+rVV10": 0.0, "PBEsol": 0.0, "LDA": 0.0}, "energy_over_the_stress-free_cell_meV_per_formula_unit": {"r²SCAN+rVV10": 0.2, "PBEsol": 0.0, "LDA": 0.0}}, "what_explains_them_in_r²SCAN+rVV10": {"by_element": {"Mg": {"mean_bond_A": 2.093, "shortest_bond_A": 2.093, "coordination": 6.0, "largest_shift_A": 0.0, "mean_PBEsol_born_charge_along_a_b_c_e": [1.96, 1.96, 1.96]}, "O": {"largest_shift_A": 0.0, "mean_PBEsol_born_charge_along_a_b_c_e": [-1.96, -1.96, -1.96]}}, "framework's_bonds": {"ideal": 48, "lost": 0, "new": 0}, "valence_edge": {"over_the_mean_potential_at_the_oxygen_cores_eV": 121.31, "elements'_shares": {"O": 0.98}}, "conduction_edge": {"over_the_mean_potential_at_the_oxygen_cores_eV": 127.06, "elements'_shares": {"O": 0.51, "Mg": 0.49}}}, "changes": {"from": "rock-salt MgO, stress-free", "1000 over the mean static permittivity": {"r²SCAN+rVV10": 0.1, "PBEsol": -0.1, "LDA": -0.1, "methods_agree_on_the_sign": "too close to tell"}, "the gap, in eV": {"r²SCAN+rVV10": 0.0, "PBEsol": 0.0, "LDA": 0.01, "HSE06": 0.0, "dielectric-dependent hybrid": 0.0, "G₀W₀": 0.0, "methods_agree_on_the_sign": "too close to tell"}}, "r²SCAN+rVV10_structure": {"cell_A": [[4.187, 0.0, 4.187], [0.0, 4.187, 4.187], [0.0, -4.187, 4.187]], "fractional_positions": {"Mg": "0.0000 0.0000 0.5000; 0.0000 0.0000 0.0000; 0.0000 0.5000 0.0000; 0.5000 0.0000 0.0000; 0.5000 0.0000 0.5000; 0.0000 0.5000 0.5000; 0.5000 0.5000 0.0000; 0.5000 0.5000 0.5000", "O": "0.0000 0.2500 0.2500; 0.5000 0.2500 0.7500; 0.0000 0.2500 0.7500; 0.5000 0.7500 0.2500; 0.0000 0.7500 0.7500; 0.5000 0.2500 0.2500; 0.0000 0.7500 0.2500; 0.5000 0.7500 0.7500"}}, "run_times": ["a search with the learned potential PET-MAD, 2 runs (16 atoms): 26 to 32 s each on 16 vCPUs (AMD EPYC).", "PBEsol relaxation in VASP, 4 runs (16 atoms): 27 to 61 s each on 16 vCPUs (AMD EPYC, Intel Xeon).", "PBEsol forces on displaced atoms in VASP, 2 runs (16 atoms): 86 to 236 s each on 16 vCPUs (AMD EPYC).", "r²SCAN+rVV10 relaxation in VASP, 2 runs (16 atoms): 175 to 439 s each on 16 vCPUs (AMD EPYC).", "PBEsol permittivity and Born charges by perturbation theory in VASP, 3 runs (16 atoms): 111 to 177 s each on 16 vCPUs (AMD EPYC, Intel Xeon).", "r²SCAN+rVV10 forces on displaced atoms in VASP, 3 runs (16 atoms): 155 to 383 s each on 16 vCPUs (AMD EPYC).", "r²SCAN+rVV10 relaxation under constant forces in VASP (16 atoms): 235 s on 16 vCPUs (Intel Xeon).", "r²SCAN+rVV10 levels on a fine mesh in VASP (16 atoms): 123 s on 16 vCPUs (AMD EPYC).", "PBEsol relaxation under constant forces in VASP (16 atoms): 60 s on 16 vCPUs (AMD EPYC).", "PBEsol levels on a fine mesh in VASP, 3 runs (16 atoms): 38 to 58 s each on 16 vCPUs (AMD EPYC, Intel Xeon).", "LDA relaxation in VASP, 2 runs (16 atoms): 36 to 63 s each on 16 vCPUs (AMD EPYC, Intel Xeon).", "LDA forces on displaced atoms in VASP, 2 runs (16 atoms): 42 to 72 s each on 16 vCPUs (AMD EPYC, Intel Xeon).", "LDA permittivity and Born charges by perturbation theory in VASP (16 atoms): 149 s on 16 vCPUs (AMD EPYC).", "LDA relaxation under constant forces in VASP (16 atoms): 39 s on 16 vCPUs (Intel Xeon).", "LDA levels on a fine mesh in VASP (16 atoms): 29 s on 16 vCPUs (Intel Xeon).", "HSE06 single point in VASP, 2 runs (16 atoms): 109 to 140 s each on 32 vCPUs (AMD EPYC).", "dielectric-dependent hybrid single point in VASP (16 atoms): 76 s on 32 vCPUs (Intel Xeon).", "PBEsol levels corrected by G₀W₀ in VASP (2 atoms): 112 s on 32 vCPUs (AMD EPYC)."]}